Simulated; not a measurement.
{"formula": "LiCa7Ge3H3", "space_group": "Pnma", "property": "refractive index and optical absorption", "method": {"name": "r²SCAN by independent particles, moved to HSE06's gap, without excitons, local fields, phonons or spin–orbit coupling", "program": "dft", "known_error": "In our tests on 54 crystals with direct gaps over 1.2 eV, it missed the refractive index measured below the gap by 3% on average, while Abbe numbers were about a quarter too high, and absorption near the edge was often only half the measured."}, "notes": ["The onsets share the error of HSE06's gap. In our tests on 150 semiconductors to which it gave 1 to 4 eV, HSE06 missed the measured gap by 0.3 eV on average, and was up to about 1 eV too narrow in ionic ones."], "structure": {"cell": {"a": 9.822, "b": 13.714, "c": 8.727}, "sites": [["Li", "4c", 0.135, 0.25, 0.2443], ["Ca", "4c", 0.3838, 0.25, 0.8047], ["Ca", "8d", 0.0892, 0.1101, 0.945], ["Ca", "8d", 0.1135, 0.6105, 0.6698], ["Ca", "8d", 0.1847, 0.119, 0.5457], ["Ge", "4c", 0.3929, 0.25, 0.4235], ["Ge", "8d", 0.1317, 0.5251, 0.2875], ["H", "4c", 0.0234, 0.25, 0.4597], ["H", "4c", 0.1334, 0.25, 0.748], ["H", "4c", 0.2479, 0.25, 0.0408]], "relaxed_in": "r²SCAN", "starting_structure": "a calculated one from the Materials Project"}, "values": {"refractive_index_at_long_wavelengths": 3.29, "electronic_permittivity": 10.8, "refractive_index_at_589_nm": 4.17, "refractive_index_at_589_nm_by_polarisation": {"along a": 4.34, "along b": 3.81, "along c": 4.37}, "birefringence_at_long_wavelengths": 0.157, "birefringence_at_589_nm": 0.556, "abbe_number": null, "onset_of_direct_absorption_at_1_per_μm_eV": 1.42, "onset_above_band_gap_eV": 0.18, "onset_of_direct_absorption_at_10_per_μm_eV": 1.71, "direct_absorption_at_589_nm_per_μm": 29, "efficiency_of_an_ideal_solar_cell_0.5_μm_thick_by_direct_absorption_percent": 28.4}, "ground_state": {"method": "r²SCAN", "program": "dft", "energy_above_hull_meV_per_atom": 0, "magnetic_order": "none"}, "notes_on_the_results": {"notes": ["Every transition is moved up by 0.24 eV, which makes the least direct gap 1.24 eV, as in HSE06. That is also its band gap.", "The transition across r²SCAN's least direct gap, at Γ, is forbidden or nearly so: its Kane energy 2|p|²/m is under 0.01 eV. The first transition at that point whose mean Kane energy is 1 eV or more lies 0.82 eV higher.", "Some polarisation reaches 1 per μm at 1.34 eV, and at 1.45 eV all of them do, a spread of 0.11 eV. By axis, it is first reached at 1.45 eV along a, 1.34 eV along b and 1.44 eV along c.", "Up to 8 eV, the mean ε₂, smoothed by 0.1 eV, has a peak of 18 at 2.6 eV.", "Light of 589 nm lies above the direct gap, so the index there is the real part of a complex one, which we haven't tested and which can change fast with the wavelength. The mean index doesn't rise from 656 nm to 486, where it is 4.30 and 3.88, so it has no Abbe number.", "Sunlight (AM1.5G) offers 38.1 mA/cm² above the band gap of 1.24 eV, of which a film 500 nm thick on a mirror, with no reflection at its front, absorbs 32.8. With only the radiative loss of a perfect absorber with that gap, a film's efficiency would be 28.4%.", "The remaining notes are on the crystal's structure and ground state.", "At its size, the gap in r²SCAN is typically 20 to 40% too narrow, by our tests, and can be under half the real one."]}, "run_times": {"this_property": ["HSE06 single point with band energies (56 atoms, 4 k-points, bands at 6 k-points): 56 s on 32 vCPUs (Intel Xeon).", "r²SCAN single point with independent-particle optics (56 atoms, 18 k-points, 598 bands, k·p interpolation between the k-points): 4.2 min on 16 vCPUs (Intel Xeon).", "r²SCAN single point with independent-particle optics (56 atoms, 18 k-points, 1 k-point for the optics, 218 empty bands): 79 s on 16 vCPUs (Intel Xeon).", "Together these used 2.0 vCPU-hours."]}}